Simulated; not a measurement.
{"formula": "BaV6O11", "space_group": "P6_3mc", "property": "relaxed structure and ground state", "method": {"name": "AM05", "program": "VASP 6.6.1", "in_general": "The crystal is relaxed with density functional theory in VASP, a plane-wave PAW code, using AM05, a GGA functional, with spin. DFT starts from a learned potential's guess (PET-MAD or PET-OMat) where that lies near the starting structure, and from the starting structure too where the guess goes far. A few collinear magnetic orders are tried wherever a moment survives, and the relaxation keeps the starting symmetry unless such an order lowers it. All this is at 0 K, for perfectly ordered crystals, without zero-point energy, spin–orbit coupling, a Hubbard U or long-range dispersion forces. VASP gives the energies, forces and stresses, and our own optimiser moves the atoms and the cell, with the stress corrected for the finite cutoff.", "caveats": ["The ground state's runs didn't search the filling of the open d or f shell, so a state of lower energy, perhaps with a gap, may have been missed."]}, "values": {"volume_Å3_per_atom": 10.29, "density_g_per_cm3": 5.55, "band_gap_eV": 0.0, "magnetic_order": "antiferromagnetic", "net_spin_moment_μB_per_formula_unit": 0.0, "largest_atomic_spin_moment_μB": 1.09}, "structure": {"cell": {"a": 5.664, "c": 13.337}, "sites": [["Ba", "2b", "1/3", "2/3", 0], ["V", "2a", 0, 0, 0.0944], ["V", "2a", 0, 0, 0.3898], ["V", "2b", "1/3", "2/3", 0.4613], ["V", "6c", 0.4791, 0.5209, 0.7368], ["O", "2b", "1/3", "2/3", 0.3226], ["O", "2b", "1/3", "2/3", 0.6378], ["O", "6c", 0.1532, 0.8468, 0.4893], ["O", "6c", 0.1682, 0.8318, 0.1614], ["O", "6c", 0.1697, 0.8303, 0.822]], "relaxed_in": "AM05", "starting_structure": "a calculated one from the Materials Project", "before_relaxation": {"space_group": "P6_3/mmc", "cell": {"a": 5.818, "c": 13.258}, "sites": [["Ba", "2c", "1/3", "2/3", 0.25], ["V", "2d", "1/3", "2/3", 0.75], ["V", "4e", 0, 0, 0.1467], ["V", "6g", 0.5, 0, 0], ["O", "4f", "1/3", "2/3", 0.5859], ["O", "6h", 0.8505, 0.701, 0.25], ["O", "12k", 0.1703, 0.3406, 0.0788]]}}, "notes_on_the_results": {"notes": ["Relaxed BaV₆O₁₁: space group P6_3mc, 36 atoms in the primitive cell, 10.29 Å³ per atom, 5.55 g/cm³", "The crystal began in space group P6_3/mmc with 36 atoms in the primitive cell, and lost some of that symmetry.", "Neighbours: Ba has 12 O (3 at 2.69, 6 at 2.84 and 3 at 2.87 Å) [BaO₁₂ anticuboctahedron]. V1 and V2 have 6 O at 1.88 to 2.06 Å [VO₆ octahedron, angles 79 to 99°]. V3 has 5 O (3 at 1.81, 1 at 1.85 and 1 at 2.35 Å) [distorted VO₅ trigonal bipyramid]. V4 has 6 O at 1.90 to 2.17 Å and 2 V at 2.48 Å [VO₆ octahedron, uneven bonds, angles 80 to 99°]. O1 has 4 V (1 at 1.85 and 3 at 2.17 Å). O2 has 4 V (3 at 1.95 and 1 at 2.35 Å). O3 has 3 V (1 at 1.81, 1 at 2.00 and 1 at 2.06 Å) and 2 Ba at 2.84 Å. O4 has 3 V (1 at 1.88 and 2 at 2.01 Å) and 1 Ba at 2.69 Å. O5 has 3 V at 1.90 Å and 1 Ba at 2.87 Å. The shortest Ba–V distance is 3.31 Å.", "Elemental O couldn't be calculated in AM05, so there is no formation energy.", "Magnetism: undecided, since the runs disagree on how the lowest states rank. One has a net moment of 6.3 μB per formula unit, and the results here are for another, which is antiferromagnetic, with no net moment. Spins are parallel out to 3.72 Å, and opposed in all of the V1–V2 pairs at 3.94 Å and in none of the V1–V1 pairs at 5.66 Å. The spins form (001) layers 0.9 to 3.9 Å apart, three up and three down. The pairs that O bridges at over 140° are V–O–V at 3.72 Å (149°), all parallel. The moments within atomic spheres, whose radii are about 0.4 of each atom's shortest bond and so grow with it, are V3 ±0.81, V2 ±1.09, V1 ±0.91, V4 ±0.04 μB.", "This is the lowest state found from 37 collinear starts. On the structure relaxed from parallel spins, rougher runs with fewer k-points give the states these energies in meV per magnetic atom, by the share of V–V pairs that are opposed: none at 2.71 Å, 2/3 at 2.88 Å, none at 3.59 Å, none at 3.86 Å and none at 6.57 Å (0.6 to 1.2 μB on V), −5.0; none at 2.71 Å, 2/3 at 2.88 Å, none at 3.59 Å, none at 3.86 Å and 2/5 at 6.57 Å (0.6 to 1.2 μB on V), −4.9; parallel (0.7 to 1.2 μB on V), −0.5; parallel (1.2 μB on V), 0; all at 2.71 Å, none at 2.88 Å, half at 3.59 Å, none at 3.86 Å and all at 6.57 Å (1.1 μB on V), +25. The order that ends lowest has none at 2.71 Å, none at 3.59 Å, all at 3.86 Å and all at 6.57 Å opposed. With each relaxed and with the full k-points, this state lies 165 meV per magnetic atom below the state that is the list's zero. The list leaves out further states, from +1.1 up. The atoms that count as magnetic here are half of the V.", "This order ends lower than any in the list, after a relaxation that strains the crystal by up to 1.6% and shifts atoms by up to 0.35 Å.", "Band gap (AM05): none, so it is a metal. The density of states at the Fermi level, averaged over about 0.1 eV, is 0.55 per eV per atom."]}, "run_times": {"this_calculation": ["The learned potential PET-OMat, first guess at the structure, which DFT may not use (36 atoms): 14 s on 4 vCPUs (Intel Xeon).", "VASP, AM05 single point, 48 runs: from 2.3 min (36 atoms, 18 k-points, spin-polarised, light settings) to 5.9 h (72 atoms, 36 k-points, spin-polarised, light settings) on 32 vCPUs, summing to 27 h.", "The learned potential PET-OMat, finite-difference Hessian to precondition DFT's relaxation, 9 runs: from 9 s (36 atoms) to 20 s (72 atoms) on 4 vCPUs, summing to 2.1 min.", "VASP, AM05 relaxation, 8 runs (36 atoms, spin-polarised): from 20 min (196 k-points, 3 steps) to 3.7 h (81 k-points, 16 steps) on 32 vCPUs, summing to 12 h.", "VASP, AM05 relaxation, unfinished, 2 runs (72 atoms, 54 k-points, spin-polarised): 10 h each on 32 vCPUs.", "VASP, AM05 single point with band energies (36 atoms, 196 k-points, bands at 57 k-points, spin-polarised): 42 min on 32 vCPUs (AMD EPYC).", "Together these used 1928 vCPU-hours."]}}